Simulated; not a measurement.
{"formula": "Ta2VSe6", "space_group": "C2/m", "property": "altermagnetism and spin splitting", "method": {"name": "r²SCAN+rVV10", "program": "dft", "known_error": "Its classing of a given order agreed with a second analysis for all 137 antiferromagnets in our tests, so it is as sure as the calculated order and structure."}, "notes": ["The values leave out spin–orbit coupling.", "The remaining notes are on the crystal's structure and ground state.", "Without a U, r²SCAN+rVV10 can turn an insulating sulfide or selenide with moments into a metal, as r²SCAN did GaV₄S₈ in our tests, though most such metals had no gap in HSE06 either.", "r²SCAN+rVV10 can give a metal moments that are too large, or that the real one lacks, and can choose the wrong order."], "caution": "The crystal's structure or ground state is in some doubt; see the notes after the results.", "structure": {"cell": {"a": 16.34, "b": 3.529, "c": 7.545, "beta": 108.63}, "sites": [["Ta", "4i", 0.3499, 0, 0.6862], ["V", "2a", 0, 0, 0], ["Se", "4i", 0.1649, 0, 0.0792], ["Se", "4i", 0.1719, 0, 0.577], ["Se", "4i", 0.5059, 0, 0.7521]], "relaxed_in": "r²SCAN+rVV10", "starting_structure": "a calculated one from the Alexandria database"}, "values": {"is_altermagnet": false, "largest_spin_moment_within_a_sphere_μB": 1.94}, "ground_state": {"method": "r²SCAN+rVV10", "program": "dft", "energy_above_hull_meV_per_atom": 0, "magnetic_order": "antiferromagnetic"}, "notes_on_the_results": {"notes": ["In the calculated order, spins are opposed in all of the V–V pairs at 3.53 Å. The real crystal's pattern can be another.", "It isn't an altermagnet, since a translation takes one spin's atoms to the other's, which makes the two spins' bands the same at every k-point. None of the orders that were searched is one.", "The remaining notes are on the crystal's structure and ground state.", "In its magnetic order, a distortion strains the crystal by up to 0.3% and shifts atoms by up to 0.07 Å, which is averaged out in the structure that is given."]}}